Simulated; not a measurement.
{"material": "amorphous SiO₂/largely crystalline HfO₂ with an oxide layer of 50% Ba and 50% Ta", "family": "dipole layers between amorphous silica and largely crystalline hafnia", "design": {"dopant": "Ta", "codopant": "Ba", "share": 50}, "added_cations_1e14_per_cm2": {"Ba": 3.63, "Ta": 3.63}, "method": "Learned potentials made this structure. NEP89 quenched the two films, and PET-MAD relaxed them, and then, with every mass set to 25 u, melted the middle of the stack at 5000 K, held it at 3200 K for 4.5 ps, cooled it to 1400 K in 9 ps and then to 100 K, and relaxed it. r²SCAN at 500 eV (PAW, Γ point, dipole correction) then relaxed it for up to 12 steps, towards 0.12 eV/Å. Atoms tagged 0 stayed where the potentials put them, and those tagged 2 moved as one body. The undoped stacks' and crystalline oxides' values were calculated beforehand in the DFT code, with the same PAW files. A threshold shift is the vacuum step of a blank, which is the same stack with a layer of HfO₂, less this stack's.", "check_against_measurements": "This method missed its check: for six elements, differences between mean shifts were 0.32 V off, where 0.25 was allowed and predicting no change gives 0.44. That supports a large change's direction, and not its size. The other quantities are unchecked. No measured shift was compared for Ba.", "limits": "There is no silicon channel, gate metal or fixed charge, and the layer was put at the interface by hand. The potentials have no explicit long-range electrostatics. PET-MAD's energies favour large dipoles more than r²SCAN's do, so it probably exaggerates differences between layers. The slab's free faces can set its gap. The melt's height is fixed by an assumed volume for each oxide, which the added thickness mostly repeats.", "note": "This is one small glass. Its step scatters from glass to glass by 0.6 to 1.2 V, depending on the layer, so only the mean of many is a prediction. A state's shares are as the DFT code divides it among the atoms, and another division would give other shares.", "zero_of_the_shifts": "The blank only adds HfO₂ to HfO₂, which should shift nothing, yet its vacuum step lies 0.26 ± 0.05 V from that of the stack with no layer, for an unknown cause. So the zero of these shifts is unsure by about that much, and those from the blank were mostly more negative than the measured ones.", "threshold_shift_of_all_cells_V": {"mean": -0.731, "standard_error": 0.082, "cells": 128, "mean_from_the_stack_with_no_layer": -0.466}, "r2SCAN": {"vacuum_step_hafnia_less_silica_eV": -0.69, "slab_gap_eV": 4.239, "highest_filled_state_shares": {"O": 0.95, "Si": 0.0, "Hf": 0.04, "Ba": 0.0, "Ta": 0.0}, "lowest_empty_state_shares": {"O": 0.39, "Si": 0.0, "Hf": 0.16, "Ba": 0.03, "Ta": 0.42}, "threshold_shift_V": -0.286, "largest_force_left_eV_per_angstrom": 0.333, "dopants": {"Ba": {"effective_coordination_number": 4.53, "oxygen_bond_angstrom": 2.672, "share_of_its_oxygens_on_Si": 0.37, "share_of_its_oxygens_on_Hf": 0.32}, "Ta": {"effective_coordination_number": 4.61, "oxygen_bond_angstrom": 1.914, "share_of_its_oxygens_on_Si": 0.12, "share_of_its_oxygens_on_Hf": 0.41}}, "Si_O_Si_bridges": 46, "oxygens_on_one_Si": 4, "O_O_bonds": 0}, "structure_from_the_learned_potentials": {"cell_angstrom": [10.5, 10.5, 30.0], "elements": "O O O O O O Si O Si Si Si O O O O O Si Si Si O O O O O O Si Si Si O O O Si O O O O Si O O O O Si O O O O Si Si O O Si Si O O Si O O O O O Si Si Si Si O O O Si O O O Si O O Hf O O Hf O Hf O O O Hf O Hf O O O O Hf O Hf Hf Hf Hf O O O O O O Hf O O O Hf O Hf O O O O Hf O O Hf Hf O O O Hf O O Hf O Hf O O O Hf Hf O O O Hf Hf O O O O Hf O O O O O Ba Ba Ta Ta Ta O O O O O O Ta O O Ba Ba O O O", "tags": "1011100110110100010100100110001000010111100100001000111100111110010101012111221222212211122121112112112221111211222212122112211221112212211122211111111111111111111111", "positions_angstrom": [[7.724, 2.411, 10.176], [5.072, 6.774, 6.617], [5.39, 6.44, 10.278], [7.766, 4.728, 11.422], [0.775, 8.253, 12.112], [7.881, 7.636, 6.28], [1.552, 8.604, 6.623], [7.622, 8.082, 10.921], [4.66, 5.127, 9.66], [4.148, 9.952, 6.455], [7.929, 9.678, 11.287], [5.227, 8.923, 10.708], [2.979, 3.093, 6.525], [3.322, 2.248, 12.505], [3.766, 5.393, 8.347], [9.77, 1.144, 8.712], [4.413, 2.364, 6.756], [5.374, 9.229, 12.344], [8.202, 1.289, 9.116], [3.692, 4.38, 10.755], [1.189, 4.68, 8.106], [5.832, 3.13, 6.448], [1.555, 0.299, 12.257], [2.469, 7.542, 7.487], [9.342, 5.638, 5.559], [0.865, 6.709, 11.661], [3.124, 0.707, 11.994], [9.357, 4.074, 6.006], [6.7, 7.83, 8.472], [0.802, 9.751, 7.486], [1.058, 6.61, 10.045], [0.252, 5.694, 8.967], [4.373, 0.968, 5.908], [9.897, 6.681, 7.967], [2.63, 5.498, 6.024], [10.009, 5.918, 12.098], [3.447, 0.871, 8.909], [5.722, 3.256, 11.969], [0.653, 9.818, 10.031], [5.93, 4.122, 9.478], [9.74, 3.172, 12.203], [7.42, 2.819, 6.728], [1.883, 1.278, 8.726], [3.869, 4.538, 13.444], [0.444, 3.66, 5.918], [4.423, 2.023, 8.344], [1.805, 4.212, 6.65], [0.62, 0.262, 8.726], [6.79, 10.138, 12.361], [3.784, 10.035, 8.048], [9.432, 7.019, 6.427], [6.34, 7.835, 6.894], [4.161, 10.275, 12.831], [9.854, 4.674, 9.859], [6.228, 7.816, 10.038], [2.193, 6.162, 12.385], [8.34, 2.939, 5.32], [7.462, 1.465, 7.661], [5.457, 7.961, 13.258], [3.634, 0.656, 10.481], [4.119, 3.621, 12.112], [9.445, 4.502, 11.435], [2.412, 5.345, 13.77], [3.541, 6.37, 7.072], [8.438, 3.956, 7.404], [7.792, 10.4, 9.841], [2.795, 9.296, 5.75], [6.812, 3.607, 10.739], [5.598, 9.187, 6.33], [9.387, 10.046, 11.946], [0.24, 7.899, 5.883], [0.462, 9.73, 11.619], [7.864, 3.116, 22.662], [6.68, 4.32, 15.932], [2.721, 6.538, 20.55], [9.261, 6.611, 19.163], [7.863, 10.117, 22.663], [4.025, 1.362, 23.159], [6.645, 4.926, 20.285], [1.36, 6.612, 24.254], [7.908, 1.364, 24.619], [10.392, 6.614, 22.86], [10.391, 3.113, 22.862], [7.593, 3.194, 20.466], [2.655, 4.862, 24.63], [1.36, 3.112, 24.255], [3.805, 8.387, 21.084], [6.346, 10.028, 18.754], [8.993, 1.447, 20.93], [7.907, 4.864, 24.618], [6.615, 3.111, 24.249], [2.07, 3.68, 16.158], [9.277, 4.863, 23.147], [2.478, 3.172, 20.594], [2.267, 2.311, 17.431], [7.607, 10.189, 20.531], [0.214, 1.362, 24.675], [1.278, 1.388, 20.782], [6.474, 8.369, 20.834], [5.468, 1.361, 24.68], [0.056, 9.53, 14.719], [3.943, 1.267, 16.972], [1.361, 10.111, 24.255], [0.213, 4.863, 24.676], [2.614, 6.615, 22.673], [8.344, 9.742, 16.581], [10.3, 4.82, 19.246], [9.082, 4.762, 20.999], [5.002, 1.34, 19.003], [10.39, 10.112, 22.864], [9.042, 10.137, 19.124], [3.603, 2.863, 18.957], [5.138, 10.112, 22.867], [6.614, 6.611, 24.248], [2.655, 1.365, 24.632], [5.467, 8.361, 24.68], [5.012, 8.441, 19.404], [9.278, 1.362, 23.147], [3.8, 10.076, 19.086], [2.612, 3.116, 22.672], [7.865, 6.616, 22.662], [7.658, 6.627, 20.483], [1.32, 8.059, 20.531], [2.655, 8.364, 24.629], [4.027, 8.362, 23.158], [9.001, 8.421, 21.022], [10.259, 8.468, 19.37], [5.467, 4.862, 24.68], [7.907, 8.363, 24.617], [6.484, 2.561, 18.166], [2.439, 10.146, 20.6], [10.396, 1.256, 19.242], [0.213, 8.361, 24.677], [5.138, 3.112, 22.867], [7.727, 7.505, 15.763], [6.614, 10.111, 24.249], [9.278, 8.362, 23.147], [1.064, 10.083, 19.133], [3.799, 1.342, 20.982], [3.667, 7.062, 18.856], [5.139, 6.611, 22.866], [4.025, 4.862, 23.159], [2.612, 10.118, 22.673], [3.748, 4.818, 21.077], [2.401, 6.224, 15.124], [0.138, 8.31, 17.344], [9.593, 3.971, 16.158], [2.67, 8.508, 16.483], [5.261, 2.014, 15.029], [0.633, 5.102, 15.86], [6.905, 8.61, 17.088], [7.806, 3.246, 16.878], [10.158, 6.636, 15.221], [1.118, 4.389, 13.996], [8.901, 3.266, 18.786], [6.442, 1.448, 20.539], [1.311, 5.058, 20.511], [0.569, 1.304, 17.267], [9.618, 8.438, 15.802], [6.738, 7.394, 18.552], [0.822, 5.617, 17.664], [6.926, 6.05, 13.848], [10.185, 1.838, 14.321], [1.029, 3.097, 19.023], [5.174, 8.83, 16.62], [7.798, 1.859, 15.717]]}, "structure_after_r2SCAN": {"cell_angstrom": [10.5, 10.5, 30.0], "elements": "O O O O O O Si O Si Si Si O O O O O Si Si Si O O O O O O Si Si Si O O O Si O O O O Si O O O O Si O O O O Si Si O O Si Si O O Si O O O O O Si Si Si Si O O O Si O O O Si O O Hf O O Hf O Hf O O O Hf O Hf O O O O Hf O Hf Hf Hf Hf O O O O O O Hf O O O Hf O Hf O O O O Hf O O Hf Hf O O O Hf O O Hf O Hf O O O Hf Hf O O O Hf Hf O O O O Hf O O O O O Ba Ba Ta Ta Ta O O O O O O Ta O O Ba Ba O O O", "tags": "1011100110110100010100100110001000010111100100001000111100111110010101012111221222212211122121112112112221111211222212122112211221112212211122211111111111111111111111", "positions_angstrom": [[7.849, 2.456, 10.155], [5.072, 6.774, 6.617], [5.376, 6.436, 10.268], [7.861, 4.71, 11.492], [0.855, 8.294, 12.086], [7.881, 7.636, 6.28], [1.552, 8.604, 6.623], [7.617, 8.077, 10.913], [4.71, 5.095, 9.631], [4.148, 9.952, 6.455], [7.928, 9.675, 11.274], [5.228, 8.922, 10.684], [2.979, 3.093, 6.525], [3.395, 2.262, 12.529], [3.766, 5.393, 8.347], [9.77, 1.144, 8.712], [4.413, 2.364, 6.756], [5.358, 9.2, 12.319], [8.202, 1.289, 9.116], [3.788, 4.248, 10.676], [1.189, 4.68, 8.106], [5.832, 3.13, 6.448], [1.598, 0.385, 12.166], [2.469, 7.542, 7.487], [9.342, 5.638, 5.559], [0.982, 6.766, 11.605], [3.177, 0.739, 11.977], [9.357, 4.074, 6.006], [6.7, 7.83, 8.472], [0.802, 9.751, 7.486], [1.078, 6.642, 9.986], [0.252, 5.694, 8.967], [4.373, 0.968, 5.908], [9.897, 6.681, 7.967], [2.63, 5.498, 6.024], [10.143, 5.957, 12.089], [3.447, 0.871, 8.909], [5.835, 3.126, 11.873], [0.644, 9.835, 10.036], [6.059, 4.181, 9.449], [9.979, 3.233, 12.175], [7.42, 2.819, 6.728], [1.883, 1.278, 8.726], [4.148, 4.654, 13.256], [0.444, 3.66, 5.918], [4.423, 2.023, 8.344], [1.805, 4.212, 6.65], [0.62, 0.262, 8.726], [6.789, 10.107, 12.376], [3.784, 10.035, 8.048], [9.432, 7.019, 6.427], [6.34, 7.835, 6.894], [4.167, 10.251, 12.806], [9.838, 4.707, 9.848], [6.222, 7.801, 10.034], [2.41, 6.289, 12.178], [8.34, 2.939, 5.32], [7.462, 1.465, 7.661], [5.453, 7.938, 13.232], [3.704, 0.687, 10.47], [4.267, 3.565, 12.065], [9.551, 4.541, 11.446], [2.786, 5.546, 13.57], [3.541, 6.37, 7.072], [8.438, 3.956, 7.404], [7.738, 10.422, 9.847], [2.795, 9.296, 5.75], [6.918, 3.629, 10.721], [5.598, 9.187, 6.33], [9.38, 10.018, 11.912], [0.24, 7.899, 5.883], [0.481, 9.775, 11.644], [8.544, 3.49, 22.491], [7.376, 4.97, 16.026], [3.343, 6.889, 20.381], [9.882, 6.992, 18.93], [8.543, 10.491, 22.492], [4.705, 1.736, 22.988], [7.31, 5.296, 20.153], [2.04, 6.985, 24.084], [8.587, 1.738, 24.449], [11.072, 6.987, 22.69], [11.071, 3.487, 22.692], [8.264, 3.582, 20.406], [3.334, 5.236, 24.46], [2.04, 3.485, 24.084], [4.437, 8.743, 20.941], [6.957, 10.319, 18.551], [9.652, 1.795, 20.796], [8.587, 5.237, 24.447], [7.294, 3.484, 24.078], [2.652, 4.081, 16.048], [9.957, 5.236, 22.976], [3.105, 3.564, 20.407], [2.896, 2.644, 17.232], [8.276, 10.579, 20.357], [0.894, 1.735, 24.504], [1.93, 1.795, 20.61], [7.166, 8.736, 20.703], [6.148, 1.734, 24.51], [0.322, 9.907, 14.316], [4.517, 1.532, 16.805], [2.04, 10.484, 24.084], [0.893, 5.237, 24.506], [3.294, 6.989, 22.502], [8.853, 10.155, 16.375], [10.916, 5.183, 18.986], [9.778, 5.16, 20.804], [5.587, 1.663, 18.758], [11.07, 10.485, 22.693], [9.655, 10.523, 18.923], [4.208, 3.197, 18.766], [5.818, 10.485, 22.697], [7.294, 6.984, 24.077], [3.335, 1.739, 24.461], [6.147, 8.734, 24.509], [5.676, 8.787, 19.335], [9.957, 1.736, 22.976], [4.438, 10.378, 18.925], [3.292, 3.49, 22.501], [8.545, 6.989, 22.491], [8.34, 6.992, 20.313], [1.972, 8.402, 20.267], [3.335, 8.738, 24.458], [4.706, 8.735, 22.987], [9.686, 8.798, 20.824], [10.903, 8.853, 19.138], [6.147, 5.235, 24.509], [8.586, 8.737, 24.446], [6.989, 2.679, 17.662], [3.086, 10.538, 20.438], [11.022, 1.646, 19.074], [0.893, 8.734, 24.506], [5.818, 3.485, 22.697], [8.343, 7.862, 15.575], [7.294, 10.484, 24.078], [9.958, 8.735, 22.976], [1.681, 10.486, 19.002], [4.464, 1.685, 20.8], [4.36, 7.407, 18.707], [5.819, 6.984, 22.695], [4.705, 5.235, 22.988], [3.292, 10.491, 22.502], [4.386, 5.181, 20.9], [2.965, 6.478, 14.872], [0.749, 8.844, 17.095], [10.239, 4.498, 16.395], [3.378, 8.448, 16.465], [6.231, 1.29, 14.986], [1.243, 5.5, 15.819], [7.49, 8.966, 16.906], [8.361, 3.656, 16.734], [10.825, 7.049, 15.11], [1.467, 4.67, 13.946], [9.417, 3.586, 18.671], [7.127, 1.854, 20.226], [1.938, 5.426, 20.276], [1.157, 1.694, 17.088], [10.163, 8.812, 15.579], [7.286, 7.721, 18.359], [1.606, 6.16, 17.565], [7.216, 6.263, 13.836], [10.869, 2.184, 14.287], [1.631, 3.472, 18.825], [5.894, 9.345, 16.151], [8.509, 2.485, 15.324]]}, "run_times": ["melt and quench of 2 cells with the learned potential PET-MAD, 64 runs (166 atoms): 1,967 to 9,373 s each on 4 vCPUs (AMD EPYC, Intel Xeon).", "r²SCAN relaxation, 128 runs (166 atoms): 128 to 1,095 s each on 16 vCPUs (AMD EPYC, Intel Xeon).", "HSE06 single point, 4 runs (166 atoms): 546 to 1,048 s each on 16 vCPUs (AMD EPYC, Intel Xeon)."]}